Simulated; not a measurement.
{"formula": "NaYO2", "space_group": "C2/c", "property": "surface energy and band edges", "of": {"face": "(0 0 1)", "termination": "O, with NaY at 0.20 Å beneath it as cut"}, "method": {"name": "r²SCAN on a slab, with HSE06 for the band edges that are marked so", "program": "dft", "known_error": "In our tests on ten faces, ionisation energies were on average 0.4 eV off in HSE06 and 0.8 in r²SCAN, and up to 1.1 and 1.7 too low (MgO), and seven faces' affinities 0.3 and 0.4 eV off on average, and up to 0.9 and 1.2; the surface energy is untested."}, "notes": ["The band edges are the crystal's own, and leave out the face's states in the gap.", "The cut breaks 9.2 Na–O (2.69 to 2.71 Å) and 9.2 Y–O (2.28 to 2.29 Å) bonds per nm², for the two new faces together.", "The slab is bare and stoichiometric. A learned potential (PET-OMat) chose its cut and starting positions, from which r²SCAN relaxed it, with its middle held. A reconstruction may have been missed.", "The remaining notes are on the crystal's structure and ground state.", "The gap in r²SCAN is typically 20 to 30% too narrow, by our tests."], "caution": "Some of these results are doubtful; see the notes after them.", "structure": {"cell": {"a": 6.62, "b": 13.194, "c": 5.931, "beta": 122.95}, "sites": [["Na", "4e", 0, 0.0557, 0.25], ["Na", "4e", 0, 0.8196, 0.25], ["Y", "4e", 0, 0.3068, 0.25], ["Y", "4e", 0, 0.5673, 0.25], ["O", "8f", 0.2072, 0.4366, 0.2082], ["O", "8f", 0.2294, 0.3119, 0.7096]], "relaxed_in": "r²SCAN", "starting_structure": "a measured one from the Crystallography Open Database", "slab": {"atoms": 80, "thickness_A": 24.9, "surface_cell": {"a": 6.62, "b": 7.38, "gamma": 116.6}}}, "values": {"surface_energy_J_per_m2": 0.83, "ionisation_energy_eV": 4.9, "electron_affinity_eV": -0.17, "ionisation_energy_hse06_eV": 5.55, "electron_affinity_hse06_eV": -0.42, "gap_at_face_eV": 3.57, "filled_surface_states_above_valence_top_eV": 0.45, "empty_surface_states_below_conduction_bottom_eV": 1.05, "tensile_surface_stress_averaged_over_directions_N_per_m": 1.5, "outer_atoms_move_out_from_slab_middle_A": {"O": -0.11}}, "ground_state": {"method": "r²SCAN", "program": "dft", "energy_above_hull_meV_per_atom": 0, "magnetic_order": "none"}, "notes_on_the_results": {"notes": ["The lowest of the face's empty states lies only 0.88 eV under the vacuum level, and so may reach well outside the face."]}, "run_times": {"this_property": ["The learned potential PET-OMat, first guess at the structure, which DFT may not use (16 atoms): 8 s on 4 vCPUs (AMD EPYC).", "The learned potential PET-OMat, screening and relaxations of candidate slabs, 3 runs (at most 128 atoms): from 52 s (1 face) to 4.1 min (17 faces) on 16 vCPUs, summing to 6.6 min.", "r²SCAN relaxation in a fixed cell, 6 runs (cell with vacuum): from 14 s (32 atoms, 9 k-points, 4 steps) to 56 s (128 atoms, 4 k-points, 4 steps) on 16 vCPUs (Intel Xeon), summing to 3.3 min.", "r²SCAN single point, 7 runs (cell with vacuum): from 12 s (32 atoms, 12 k-points) to 62 s (128 atoms, 6 k-points) on 16 vCPUs, summing to 3.6 min.", "r²SCAN single point, 5 runs: from 14 s (16 atoms, 60 k-points) to 59 s (48 atoms, 4 k-points, cell with vacuum) on 4 vCPUs (Intel Xeon), summing to 2.5 min.", "r²SCAN single point with band energies, 3 runs (cell with vacuum): from 76 s (80 atoms, 12 k-points, bands at 20 k-points) to 2.8 min (128 atoms, 6 k-points, bands at 14 k-points) on 16 vCPUs (Intel Xeon), summing to 5.4 min.", "r²SCAN single point with band energies, 2 runs (16 atoms, bands at 1 k-point): 17 s (36 k-points) and 17 s (40 k-points) on 4 vCPUs (Intel Xeon).", "HSE06 single point with band energies (16 atoms, 36 k-points, bands at 2 k-points): 21 s on 16 vCPUs (Intel Xeon).", "HSE06 single point, 3 runs (cell with vacuum): from 43 s (32 atoms, 6 k-points) to 2.7 min (80 atoms, 4 k-points) on 16 vCPUs (Intel Xeon), summing to 4.3 min.", "Together these used 6.5 vCPU-hours.", "These runs were for 3 cuts of its faces together."]}}